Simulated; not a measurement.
{"formula": "Si", "space_group": "Fd-3m", "property": "point defect", "of": {"defect": "Pt on Si's site"}, "method": {"name": "HSE06 supercell at one k-point, with the atoms relaxed from where r²SCAN left them after a search in PBEsol, and corrected for its size, with r²SCAN's changes of energy in a larger supercell of 256 atoms", "program": "VASP 6.6.1, with our DFT code for the band gap and the permittivities, our DFT code for the step to the valence-band top, and pydefect 0.10.1 for the correction", "known_error": "This sort of defect wasn't checked systematically, but donors' levels deeper than 0.1 eV were 0.3 eV from measured ones on average, and anion vacancies' 0.5 eV; those tests had no larger supercell and no relaxation in the hybrid. This method failed a later check on impurities of many sorts, though it would have passed without the cases in Ge. It missed 11 of 52 measured levels, and we allowed at most a fifth. With each missed one put at a band edge, it was off by 17% of the gap on average, and a guess of mid-gap by 24%. That leaves out 54 more, which it hadn't settled or hadn't been run for. Of the 33 in hosts other than Ge it missed 2, and was off by 9%, against that guess's 24%. Any check of this hybrid's levels against measurement, here or in the notes, used r²SCAN's step from the supercell's highest filled level to the valence-band top. None was repeated with the hybrid's own step, which is used here. That step is calculated in our DFT code, and is taken to be the same in VASP. None of our checks against measurement used the larger supercell that is used here, or its k-point."}, "notes": ["Where Pt has a partly filled d or f shell, its levels are less sure, since its starting structures and spins are r²SCAN's, and a hybrid too can misplace such a shell."], "caution": "Some of these results are doubtful; see the notes after them.", "values": {"host_band_gap_eV": 1.15, "stable_charges": null, "transition_levels": [{"charges": "+2/+1", "above_valence_band_eV": null, "below_conduction_band_eV": null}, {"charges": "+1/0", "above_valence_band_eV": 0.42, "below_conduction_band_eV": 0.73}, {"charges": "0/-1", "above_valence_band_eV": 0.96, "below_conduction_band_eV": 0.18}]}, "measured": ["Measured on Si (Fd-3m): defect level above the valence band 0.3 eV (for Pt, donor).", "Measured on Si (Fd-3m): defect level above the valence band 0.92 eV (for Pt, acceptor, upper of two levels).", "Measured on Si (Fd-3m): defect level above the valence band 0.31 eV (for Pt, donor, 0/+, substitutional).", "Measured on Si (Fd-3m): defect level above the valence band 0.42 eV (for Pt, acceptor, lower of two levels).", "Measured on Si (Fd-3m): defect level above the valence band 0.32 eV (for Pt, donor, deep).", "Measured on Si (Fd-3m): defect level above the valence band 0.42 eV (for Pt, acceptor).", "Measured on Si (Fd-3m): defect level below the conduction band 0.85 eV (for Pt, donor level, substitutional).", "Measured on Si (Fd-3m): defect level below the conduction band 0.21 eV (for Pt, acceptor).", "Measured on Si (Fd-3m): defect level below the conduction band 0.85 eV (for Pt, donor).", "Measured on Si (Fd-3m): defect level below the conduction band 0.23 eV (for Pt, acceptor, -/0, substitutional).", "Measured on Si (Fd-3m): defect level below the conduction band 0.23 eV (for Pt, acceptor, substitutional)."], "structure": {"origin_choice": 2, "cell": {"a": 5.444}, "sites": [["Si", "8a", 0.125, 0.125, 0.125]], "relaxed_in": "r²SCAN", "starting_structure": "a measured one from the Crystallography Open Database"}, "ground_state": {"method": "r²SCAN", "program": "our DFT code", "energy_above_hull_meV_per_atom": 0, "magnetic_order": "none"}, "notes_on_the_results": {"notes": ["Charges from +2 to −2 were calculated, in a supercell of 54 atoms whose images lie 11.5 Å apart. There, at one mean-value k-point, away from Γ, VASP relaxed 15 defect structures with PBEsol, and then, with r²SCAN, the best at each charge that the defect held. A relaxation stops, often at its first step in the second functional, once it is predicted to gain under 4 meV more in the first or 8 meV in the second, and that gain is counted. One that runs out of steps may have up to 50 meV left. The size correction (after Kumagai and Oba) uses a static permittivity of 11.7.", "VASP then relaxed the perfect cell and five of the defect's structures in HSE06, on the same lattice. The perfect cell's atoms hardly moved. The valence-band top is the perfect cell's highest level, moved by HSE06's own step from its k-point to the true top, and the gap of 1.1 eV is HSE06's by our DFT code. The step from the perfect cell's highest filled level to the valence-band top is 0.23 eV, by two HSE06 runs in our DFT code on r²SCAN's structures: the perfect supercell at its one k-point, and the crystal's own cell on a k-mesh. Having only one k-point shifts that level, usually downwards through the exact exchange, and counting the step from it cancels that error.", "With r²SCAN, VASP also relaxed the states that come within 1 eV of being stable in a larger supercell, of 256 atoms whose images lie 18.9 Å apart, and corrected them likewise. That changed their energies by −0.28 eV at +2, +0.17 eV at +1, +0.48 eV at 0, +0.46 eV at −1 and +0.29 eV at −2. That cell is body-centred cubic, and its one k-point, the zone's corner P, at (¼, ¼, ¼), keeps the whole symmetry of a tetrahedral site. The first cell's k-point doesn't, and so it splits degenerate levels, and can lower a defect's energy and distort it falsely. So a distortion that is described here may be partly or wholly false. HSE06 wasn't run in that cell, and its energies at those charges are given the same changes. A still larger cell might move a level by up to as much again, either way.", "So near a band edge, and at so high a charge, (+2/+1) may not lie in the gap at all, given the error of the correction for the cell's size. That leaves the list of stable charges and the level (+2/+1) unsettled.", "As the Fermi level rises through the gap, the defect's charge seems to go from +2 to +1, then 0, then −1. (+2/+1) isn't settled, and came out 0.14 eV above the valence-band top and 1.00 eV below the conduction-band bottom. (+1/0) lies 0.42 eV above the valence-band top and 0.73 eV below the conduction-band bottom. (0/−1) lies 0.96 eV above the valence-band top and 0.18 eV below the conduction-band bottom.", "At a charge of 0, it has 4 Si at 2.32 to 2.37 Å, where Si had 4 Si at 2.36 Å. At a charge of −1, with one unpaired electron and 44% of the atoms' spin on one Pt, it has 4 Si at 2.32 Å, where Si had 4 Si at 2.36 Å. At a charge of +1, with one unpaired electron and 56% of the atoms' spin on one Pt and one Si, it has 4 Si at 2.38 Å, where Si had 4 Si at 2.36 Å. At a charge of +2, it has 4 Si at 2.40 Å, where Si had 4 Si at 2.36 Å.", "The defect's own relaxation in HSE06 gained 0.02 eV at +2, 0.01 eV at +1, 0.01 eV at 0, 0.01 eV at −1 and 0.00 eV at −2.", "No figures are given for its capture of an electron at a charge of +1, since the atoms' relaxation between the two charges was calculated only in the first supercell, whose k-point can distort them falsely.", "At a charge of 0 the larger supercell changed the energy by far more than is usual, which may come from the first cell's k-point or from a change of structure, so the energies and levels there are less sure. Only the nearest neighbours are listed, so longer bonds may be left out.", "The remaining notes are on the crystal's structure and ground state.", "At its size, the gap in r²SCAN is typically 20 to 40% too narrow, by our tests, and can be under half the real one."]}, "run_times": {"this_property": ["Our DFT code, r²SCAN single point (2 atoms, 6×6×6 k-mesh): 5 s on 4 vCPUs (Intel Xeon).", "Our DFT code, HSE06 single point with band energies (2 atoms, 7×7×7 k-mesh, bands at 3 k-points): 4 s on 16 vCPUs (Intel Xeon).", "Our DFT code, r²SCAN single point with band energies (2 atoms, 432 k-points, bands at 4 k-points): 5 s on 4 vCPUs (Intel Xeon).", "Our DFT code, r²SCAN DFPT Γ-point phonons, permittivity and Born charges with their ground state (2 atoms, 7×7×7 k-mesh, 12×12×12 k-mesh for the density and further k-points of its own for the field's response): 14 s on 4 vCPUs (Intel Xeon).", "pydefect, finite-size charge corrections, 27 runs: 2 to 5 s each on 4 vCPUs, summing to 67 s.", "Our DFT code, HSE06 single point of the perfect supercell for the step to the valence-band top (54 atoms, 1 k-point): 16 s on 16 vCPUs (Intel Xeon).", "Our DFT code, HSE06 single point with band edges for the step to the valence-band top (2 atoms, 576 k-points): 12 s on 16 vCPUs (Intel Xeon).", "Its runs, timed or not, include those on the perfect crystal, and the semilocal search for the defect's structures."]}}